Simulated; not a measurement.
{"material": "amorphous Ta₀.₆Hf₀.₄O₂.₃ on Si", "family": "amorphous insulators on silicon, germanium and other cubic channels", "design": {"channel": "Si", "host": "Ta", "guest": "Hf", "share": 0.4, "nitrogen": 0}, "what": "one cell of amorphous Ta₀.₆Hf₀.₄O₂.₃", "formula": "Hf12Ta18O69", "method": "Quenched from the melt with the learned potential PET-MAD, which also gave the vibrations, and relaxed with its cell in r²SCAN (our DFT code). The gap with vibrations is from one snapshot, so its difference from the gap at rest is noisy. A gap is at Γ. It passes over one filled level for every 20 anions, and up to as many empty ones that are spread over fewer than ten atoms. The optical permittivity is from r²SCAN in VASP.", "check_against_measurements": {"summary": "This method failed its check, against internal photoemission from one group on 12 channels and photoemission from seven groups on silicon. Between channels, a change in the insulator's conduction edge over the channel's valence edge was 0.68 eV off (root mean square), where 0.5 was allowed and predicting no change gives 0.70. A change of insulator was 0.69 eV off for electrons, against 0.64, and 0.87 for holes, against 0.92. Without silica, both were about twice as far off as predicting no change. Against internal photoemission, the conduction edges of insulators other than silica lay 0.5 eV too low on silicon, on average, and 0.5 eV too high on germanium. Barriers for holes were 0.7 eV too high on average, and Al₂O₃'s and HfO₂'s on silicon 0.9 to 2.3 eV too high. Nine of the alloy channels weren't compared, SiGe among them. The channel's gap, which the barrier for electrons subtracts, is unchecked, as are the density, the permittivity and the bonds.", "properties": {}}, "caveats": ["By our own rule, a cell is partly crystallised if its cations' strongest Bragg peak is over half a perfect crystal's. Glassy ones have 0.15 to 0.4 of it, and some lie between.", "The hybrid's gaps of these glasses can miss those of real films by about 2 eV either way. Silica's is 9.9 eV against a measured 8.9 (Afanas'ev and Stesmans, 2000)."], "quench_ps": 13.8, "partly_crystallised": false, "density_g_cm3": 7.54, "optical_permittivity_zz": 4.022, "gap_ev": {"r2scan": 3.964, "hse06": 5.011, "dielectric_dependent_pbe0": 5.767, "dielectric_dependent_pbe0_with_vibrations": 5.575}, "cations": {"Hf": {"anions_around": 6.0, "median_bond_angstrom": 2.105}, "Ta": {"anions_around": 5.778, "median_bond_angstrom": 1.976}}, "largest_force_left_ev_angstrom": 0.039, "structure_from_learned_potential": {"lattice_angstrom": [[11.305, 0.0, 0.0], [0.0, 11.305, 0.0], [0.0, 0.0, 11.305]], "sites_fractional": [["O", 0.0083, 0.5497, 0.6259], ["O", 0.4676, 0.393, 0.1887], ["O", 0.9019, 0.9089, 0.5715], ["Hf", 0.3791, 0.507, 0.2868], ["Hf", 0.6664, 0.6369, 0.3532], ["O", 0.1342, 0.5686, 0.0248], ["Ta", 0.0373, 0.4173, 0.2615], ["Hf", 0.6284, 0.1147, 0.3398], ["O", 0.5253, 0.1632, 0.1938], ["O", 0.2764, 0.2185, 0.1612], ["Ta", 0.8923, 0.0083, 0.9634], ["O", 0.9914, 0.7539, 0.7476], ["O", 0.7198, 0.7684, 0.9543], ["Hf", 0.888, 0.5021, 0.5033], ["O", 0.5224, 0.3, 0.9412], ["O", 0.2232, 0.1975, 0.4207], ["O", 0.3308, 0.6546, 0.1864], ["O", 0.2569, 0.5795, 0.5796], ["O", 0.5627, 0.0648, 0.8173], ["O", 0.6613, 0.2833, 0.7384], ["Ta", 0.1014, 0.2465, 0.5395], ["Ta", 0.2055, 0.0911, 0.8037], ["O", 0.6147, 0.2478, 0.4467], ["O", 0.8645, 0.1373, 0.8655], ["O", 0.018, 0.2429, 0.2548], ["O", 0.832, 0.6664, 0.4712], ["O", 0.948, 0.9186, 0.3304], ["O", 0.7994, 0.749, 0.2535], ["Ta", 0.471, 0.0095, 0.1255], ["O", 0.5252, 0.5177, 0.6092], ["Ta", 0.5111, 0.218, 0.798], ["O", 0.0139, 0.3599, 0.4442], ["Hf", 0.6029, 0.8843, 0.8562], ["O", 0.5142, 0.7452, 0.8085], ["Hf", 0.6326, 0.3705, 0.5654], ["Ta", 0.1197, 0.1843, 0.1125], ["Ta", 0.355, 0.4333, 0.5991], ["O", 0.7992, 0.1245, 0.2953], ["O", 0.8633, 0.3655, 0.8791], ["Ta", 0.7627, 0.9725, 0.6228], ["O", 0.9937, 0.2543, 0.6735], ["O", 0.7357, 0.6798, 0.7183], ["Ta", 0.2738, 0.0542, 0.3532], ["Ta", 0.841, 0.7317, 0.8326], ["Hf", 0.0782, 0.941, 0.5808], ["Ta", 0.126, 0.6641, 0.6325], ["O", 0.0837, 0.3412, 0.0786], ["O", 0.7836, 0.914, 0.794], ["O", 0.7934, 0.1264, 0.6457], ["O", 0.9687, 0.0762, 0.0987], ["O", 0.6219, 0.758, 0.4727], ["O", 0.5, 0.5868, 0.3719], ["O", 0.8077, 0.3852, 0.6195], ["O", 0.7561, 0.9763, 0.0378], ["O", 0.1324, 0.0582, 0.2439], ["O", 0.6742, 0.998, 0.4751], ["Ta", 0.1869, 0.6926, 0.1222], ["Hf", 0.5564, 0.6904, 0.6498], ["O", 0.3396, 0.9661, 0.2103], ["O", 0.4402, 0.0386, 0.4098], ["Ta", 0.2359, 0.4984, 0.8875], ["O", 0.1848, 0.8302, 0.6762], ["O", 0.715, 0.4769, 0.4339], ["O", 0.1356, 0.1457, 0.9472], ["O", 0.2083, 0.9469, 0.4503], ["O", 0.2145, 0.3401, 0.6165], ["O", 0.3634, 0.4112, 0.438], ["O", 0.4218, 0.7827, 0.579], ["O", 0.2656, 0.9485, 0.8482], ["O", 0.9777, 0.5519, 0.3515], ["O", 0.1061, 0.4159, 0.8498], ["O", 0.0089, 0.1028, 0.4666], ["O", 0.6038, 0.8966, 0.6597], ["O", 0.9243, 0.4707, 0.149], ["O", 0.3167, 0.3995, 0.0011], ["O", 0.4114, 0.1144, 0.0115], ["O", 0.1939, 0.8074, 0.0037], ["Hf", 0.9727, 0.4584, 0.9789], ["Ta", 0.4163, 0.2836, 0.077], ["O", 0.17, 0.0998, 0.6341], ["O", 0.0776, 0.7335, 0.2313], ["O", 0.3403, 0.1872, 0.7936], ["O", 0.3495, 0.4784, 0.7727], ["Ta", 0.843, 0.2658, 0.7493], ["O", 0.6006, 0.948, 0.2344], ["Ta", 0.9576, 0.0771, 0.3064], ["Hf", 0.5159, 0.8965, 0.4961], ["O", 0.0686, 0.7591, 0.5017], ["Hf", 0.6824, 0.813, 0.1321], ["O", 0.1896, 0.4731, 0.2586], ["O", 0.9696, 0.8546, 0.9435], ["O", 0.8983, 0.6057, 0.9194], ["O", 0.0553, 0.982, 0.7775], ["Hf", 0.9474, 0.7403, 0.3566], ["O", 0.4669, 0.3014, 0.6428], ["O", 0.6005, 0.6778, 0.1889], ["O", 0.1832, 0.6577, 0.8127], ["Ta", 0.1244, 0.8315, 0.8464], ["O", 0.5278, 0.8892, 0.0219]]}, "structure_after_r2scan": {"lattice_angstrom": [[11.202, 0.091, -0.347], [0.091, 11.523, 0.237], [-0.347, 0.237, 11.111]], "sites_fractional": [["O", 0.0231, 0.5566, 0.6327], ["O", 0.4799, 0.3641, 0.2051], ["O", 0.9075, 0.9159, 0.5885], ["Hf", 0.3942, 0.4945, 0.2797], ["Hf", 0.6829, 0.6311, 0.348], ["O", 0.1244, 0.567, 0.0151], ["Ta", 0.0377, 0.4186, 0.2627], ["Hf", 0.6299, 0.1377, 0.3446], ["O", 0.5387, 0.1451, 0.1766], ["O", 0.2833, 0.2124, 0.1852], ["Ta", 0.8893, 0.0005, 0.9648], ["O", 0.9909, 0.7388, 0.7703], ["O", 0.7017, 0.7686, 0.946], ["Hf", 0.9033, 0.4971, 0.5089], ["O", 0.516, 0.286, 0.9411], ["O", 0.2249, 0.1983, 0.4368], ["O", 0.3465, 0.6442, 0.1802], ["O", 0.2639, 0.5947, 0.5919], ["O", 0.5572, 0.0667, 0.803], ["O", 0.6599, 0.287, 0.7374], ["Ta", 0.1022, 0.2404, 0.5508], ["Ta", 0.2073, 0.0867, 0.8197], ["O", 0.6217, 0.2648, 0.4471], ["O", 0.8385, 0.1307, 0.8714], ["O", 0.0136, 0.2441, 0.2543], ["O", 0.8474, 0.6607, 0.4682], ["O", 0.9704, 0.9234, 0.3522], ["O", 0.8042, 0.7605, 0.2493], ["Ta", 0.4618, 0.0008, 0.1223], ["O", 0.5195, 0.525, 0.6109], ["Ta", 0.5067, 0.2196, 0.7884], ["O", 0.0133, 0.3568, 0.4458], ["Hf", 0.5887, 0.886, 0.8357], ["O", 0.4938, 0.7584, 0.7805], ["Hf", 0.633, 0.3866, 0.5653], ["Ta", 0.1221, 0.1904, 0.1161], ["Ta", 0.3488, 0.4433, 0.6018], ["O", 0.7958, 0.1276, 0.2821], ["O", 0.8748, 0.3464, 0.8872], ["Ta", 0.7625, 0.977, 0.6223], ["O", 0.9913, 0.2499, 0.6789], ["O", 0.7252, 0.6961, 0.7116], ["Ta", 0.2841, 0.074, 0.3508], ["Ta", 0.8315, 0.7297, 0.8391], ["Hf", 0.078, 0.941, 0.5397], ["Ta", 0.1318, 0.6747, 0.647], ["O", 0.0914, 0.3495, 0.0902], ["O", 0.7759, 0.9188, 0.7965], ["O", 0.7868, 0.1302, 0.64], ["O", 0.9726, 0.0797, 0.0965], ["O", 0.6338, 0.7496, 0.4595], ["O", 0.5226, 0.56, 0.3687], ["O", 0.8092, 0.3966, 0.6331], ["O", 0.7657, 0.9615, 0.0555], ["O", 0.1338, 0.0645, 0.2482], ["O", 0.6863, 0.0028, 0.457], ["Ta", 0.1866, 0.6654, 0.1365], ["Hf", 0.5454, 0.7017, 0.6273], ["O", 0.3375, 0.9649, 0.2155], ["O", 0.4581, 0.0654, 0.3958], ["Ta", 0.2365, 0.4969, 0.8893], ["O", 0.1518, 0.8473, 0.6894], ["O", 0.7322, 0.4741, 0.433], ["O", 0.1496, 0.1691, 0.9533], ["O", 0.2325, 0.9607, 0.4512], ["O", 0.2114, 0.3445, 0.6173], ["O", 0.3436, 0.4285, 0.4355], ["O", 0.4249, 0.7936, 0.522], ["O", 0.2641, 0.9422, 0.862], ["O", 0.9826, 0.5509, 0.3494], ["O", 0.1038, 0.42, 0.8474], ["O", 0.0075, 0.1104, 0.46], ["O", 0.6022, 0.9002, 0.6331], ["O", 0.9188, 0.4663, 0.1473], ["O", 0.3195, 0.4, 0.0184], ["O", 0.3844, 0.1135, 0.0145], ["O", 0.1842, 0.7893, 0.017], ["Hf", 0.9728, 0.4569, 0.975], ["Ta", 0.4194, 0.273, 0.0799], ["O", 0.1483, 0.0849, 0.6506], ["O", 0.0887, 0.732, 0.2398], ["O", 0.3378, 0.1802, 0.7826], ["O", 0.3492, 0.458, 0.7819], ["Ta", 0.8407, 0.26, 0.7515], ["O", 0.5788, 0.9145, 0.246], ["Ta", 0.9553, 0.0813, 0.2956], ["Hf", 0.5328, 0.8948, 0.4404], ["O", 0.078, 0.7636, 0.4996], ["Hf", 0.6726, 0.8082, 0.1233], ["O", 0.1838, 0.4977, 0.2436], ["O", 0.9484, 0.8347, 0.9548], ["O", 0.8676, 0.5902, 0.919], ["O", 0.0456, 0.9952, 0.8533], ["Hf", 0.9558, 0.7398, 0.3519], ["O", 0.4636, 0.3086, 0.6322], ["O", 0.6138, 0.6611, 0.1776], ["O", 0.2054, 0.6559, 0.8165], ["Ta", 0.107, 0.8367, 0.8651], ["O", 0.5224, 0.8977, 0.009]]}, "run_times": ["r²SCAN and HSE06 on the channel's crystal in our DFT code (8 atoms): 26 s on 16 vCPUs (Intel Xeon).", "melt, quench and vibrations of the glass with PET-MAD, 6 runs (99 atoms): 2,014 to 2,420 s each on 4 vCPUs (AMD EPYC).", "r²SCAN relaxation of the glass in our DFT code, 6 runs (99 atoms): 110 to 450 s each on 16 vCPUs (AMD EPYC, Intel Xeon).", "levels of the glass in our DFT code, once with HSE06 and twice with dielectric-dependent PBE0, 6 runs (99 atoms): 310 to 580 s each on 16 vCPUs (AMD EPYC, Intel Xeon).", "melt and quench of the insulator on the channel with PET-MAD, 10 runs (213 atoms): 583 to 1,486 s each on 16 vCPUs (AMD EPYC, Intel Xeon).", "r²SCAN relaxation of the stack in our DFT code, 10 runs (213 atoms): 142 to 444 s each on 16 vCPUs (AMD EPYC, Intel Xeon)."]}